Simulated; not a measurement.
{"formula": "Ba3P3O10Cl", "space_group": "Pca2_1", "property": "relaxed structure and ground state", "method": {"name": "B3LYP", "program": "dft", "in_general": "The crystal is relaxed with density functional theory in a plane-wave PAW code, using B3LYP, a hybrid functional that was fitted to molecules, with a fifth of exact exchange, with spin. DFT starts from a learned potential's guess (PET-MAD or PET-OMat) where that lies near the starting structure, and from the starting structure too where the guess goes far. A few collinear magnetic orders are tried wherever a moment survives, and the relaxation keeps the starting symmetry unless such an order lowers it. All this is at 0 K, for perfectly ordered crystals, without zero-point energy, spin–orbit coupling, a Hubbard U or long-range dispersion forces. Here r²SCAN relaxes each crystal first and searches its magnetic orders. B3LYP then relaxes it again on a coarser k-mesh, and its energy is corrected to the usual mesh by the change that r²SCAN shows between the two. In HSE06, where we tested it, that leaves an error of about 2 meV per atom in an insulator, and up to 20 in a metal. Where both functionals give a crystal no moments and a gap of over 0.15 eV, and r²SCAN shows that the coarser mesh displaces its structure, that is corrected in the same way."}, "values": {"volume_Å3_per_atom": 17.48, "density_g_per_cm3": 3.91, "formation_energy_eV_per_atom": -2.907, "band_gap_eV": 7.17, "least_direct_gap_eV": 7.17, "magnetic_order": "none"}, "structure": {"cell": {"a": 14.515, "b": 5.699, "c": 14.371}, "sites": [["Ba", "4a", 0.0591, 0.0059, 0], ["Ba", "4a", 0.1843, 0.4959, 0.4264], ["Ba", "4a", 0.2017, 1.0032, 0.7127], ["P", "4a", 0.0335, 0.5024, 0.6534], ["P", "4a", 0.0815, 0.5112, 0.8591], ["P", "4a", 0.175, 0.4887, 0.1334], ["O", "4a", 0.0071, 0.5193, 0.9327], ["O", "4a", 0.0249, 0.5335, 0.7624], ["O", "4a", 0.0497, 0.2496, 0.6296], ["O", "4a", 0.0662, 0.4098, 0.1238], ["O", "4a", 0.0989, 0.679, 0.6129], ["O", "4a", 0.1343, 0.2807, 0.8577], ["O", "4a", 0.1453, 0.7236, 0.8636], ["O", "4a", 0.1823, 0.7351, 0.0941], ["O", "4a", 0.2035, 0.4692, 0.2339], ["O", "4a", 0.2191, 0.2999, 0.0727], ["Cl", "4a", 0.1257, 0.993, 0.3687]], "relaxed_in": "B3LYP", "starting_structure": "a measured one from the Crystallography Open Database", "before_relaxation": {"space_group": "Pca2_1", "cell": {"a": 14.277, "b": 5.597, "c": 14.159}, "sites": [["Ba", "4a", 0.0577, 0.0127, 0], ["Ba", "4a", 0.1829, 0.4991, 0.4269], ["Ba", "4a", 0.2027, 0.9973, 0.7132], ["P", "4a", 0.0349, 0.5034, 0.6515], ["P", "4a", 0.0852, 0.5137, 0.8594], ["P", "4a", 0.1774, 0.4913, 0.1316], ["O", "4a", 0.0082, 0.5182, 0.9326], ["O", "4a", 0.0298, 0.5447, 0.7604], ["O", "4a", 0.0508, 0.2467, 0.6299], ["O", "4a", 0.0676, 0.4099, 0.1254], ["O", "4a", 0.098, 0.6797, 0.605], ["O", "4a", 0.1385, 0.2804, 0.8571], ["O", "4a", 0.1481, 0.7301, 0.8671], ["O", "4a", 0.1841, 0.7352, 0.0879], ["O", "4a", 0.208, 0.4827, 0.2329], ["O", "4a", 0.2205, 0.2921, 0.0728], ["Cl", "4a", 0.1205, 0.9963, 0.3612]]}}, "measured": ["Measured at an unlisted temperature: a = 14.277 Å, b = 5.597 Å and c = 14.159 Å (Yu et al., Journal of the American Chemical Society, 2013; COD 4120694). The relaxed volume is 5.1% larger. In the measured cell, the relaxed fractional coordinates put every atom within 0.12 Å of its measured place."], "notes_on_the_results": {"notes": ["Relaxed Ba₃P₃O₁₀Cl: space group Pca2_1, 68 atoms in the primitive cell, 17.48 Å³ per atom, 3.91 g/cm³", "Neighbours: Ba1 has 9 O at 2.72 to 3.33 Å and 1 Cl at 3.28 Å [1 more O at 3.84 Å]. Ba2 has 7 O at 2.76 to 3.38 Å and 2 Cl at 3.07 and 3.10 Å [2 more O at 3.78 to 3.85 Å]. Ba3 has 8 O at 2.77 to 3.35 Å and 1 Cl at 3.36 Å [1 more O at 3.78 Å]. P1, P2 and P3 have 4 O at 1.50 to 1.65 Å. O1, O6, O7 and O10 have 1 P at 1.51 to 1.53 Å and 3 Ba at 2.76 to 3.17 Å. O2 has 2 P at 1.58 and 1.62 Å (143° apart). O3 has 1 P at 1.50 Å and 2 Ba at 2.84 and 2.87 Å. O4 has 2 P at 1.59 and 1.65 Å (140° apart) and 1 Ba at 2.91 Å. O5 has 1 P at 1.50 Å and 3 Ba (1 at 2.77, 1 at 3.13 and 1 at 3.33 Å). O8 has 1 P at 1.52 Å and 3 Ba (1 at 2.72, 1 at 2.84 and 1 at 3.38 Å). O9 has 1 P at 1.51 Å and 3 Ba (1 at 2.78, 1 at 3.01 and 1 at 3.35 Å). Cl has 4 Ba at 3.07 to 3.36 Å. The shortest Ba–P distance is 3.49 Å.", "Formation energy: −2.907 eV per atom, from bcc Ba (space group Im-3m), black P (space group Cmce; measured enthalpies usually start from red P or else from white P, which lies higher), O₂ molecules and Cl₂ molecules.", "Magnetism: no moments.", "r²SCAN had relaxed the crystal to 16.71 Å³ per atom.", "Band gap (B3LYP): 7.17 eV, direct, at Γ. On this structure r²SCAN's gap is 5.86 eV, and direct."]}, "run_times": {"this_calculation": ["The learned potential PET-MAD, first guess at the structure, which DFT may not use (68 atoms): 23 s on 4 vCPUs (Intel Xeon).", "r²SCAN single point, 3 runs (68 atoms): from 42 s (8 k-points, spin-polarised) to 95 s (32 k-points) on 16 vCPUs, summing to 3.3 min.", "r²SCAN single point (68 atoms, 4 k-points): 77 s on 4 vCPUs (Intel Xeon).", "r²SCAN relaxation (68 atoms, 8 k-points, 6 steps): 92 s on 16 vCPUs (Intel Xeon).", "B3LYP relaxation (68 atoms, 4 k-points, 8 steps): 2.7 min on 32 vCPUs (AMD EPYC).", "r²SCAN single point with band energies, 2 runs (68 atoms, 8 k-points): 59 s (bands at 4 k-points) and 2.3 min (bands at 24 k-points) on 16 vCPUs (Intel Xeon).", "B3LYP single point (68 atoms, 4 k-points): 32 s on 32 vCPUs (AMD EPYC).", "Together these used 4.0 vCPU-hours."]}}